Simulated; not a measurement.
{"formula": "CsTl", "space_group": "Fddd", "property": "relaxed structure and formation energy", "method": {"name": "r²SCAN", "program": "our DFT code", "known_error": "On alloys and other crystals with few anions or none in our tests, it missed measured formation enthalpies by 0.05 eV per atom and volumes by 1.5% on average. Its competing phases and elements may have used any of our builds. Put on one zero, their energies agreed within 0.13 meV per atom in nine of ten, but about one magnetic run in fifty ended in another state."}, "notes": ["A learned potential took the relaxation's first steps, and DFT finished it. No distortion of lower symmetry was looked for, except any that an order of spins or orbitals brings, so the crystal may be unstable against one.", "The values with spin–orbit coupling rest on a further run, with no atom moved. All the others leave it out. In our tests on six compounds, our DFT code and VASP differed by 0.01 eV per atom on average in the coupling's effect on the formation energy.", "The hull is built from a list of measured and predicted phases of these elements, in the same method. Most of those were relaxed by a learned potential and then loosely by DFT, which in a few left the potential's cell as it was.", "Without spin–orbit coupling, which lowers free atoms of Tl, Pb, Bi and Po, the cohesive energy is too high.", "A label such as Cs1 counts that element's sites, in the structure's order.", "The formation energy is relative to bcc Cs and hcp Tl."], "caution": "Some of these results are doubtful; see the notes after them.", "values": {"formation_energy_eV_per_atom": -0.207, "energy_above_hull_meV_per_atom": 0, "cohesive_energy_eV_per_atom": 1.59, "band_gap_eV": 0.46, "gap_is_direct": false, "least_direct_gap_eV": 0.56, "density_g_per_cm3": 5.75, "volume_Å3_per_atom": 48.72, "magnetic_order": "none", "formation_energy_with_spin_orbit_eV_per_atom": -0.245, "band_gap_with_spin_orbit_eV": 0.43, "least_direct_gap_with_spin_orbit_eV": 0.43, "dimensions_of_bonding": 3, "is_polar": false, "nearest_neighbours_Å": {"Tl–Tl": 3.06, "Cs–Tl": 3.77}, "neighbours": {"Cs1": "5 Tl (1 at 3.77, 2 at 3.94 and 2 at 3.99 Å) and 5 Cs (1 at 3.91, 2 at 4.22 and 2 at 4.43 Å)", "Cs2": "6 Tl (2 at 4.09, 2 at 4.34 and 2 at 4.47 Å) and 8 Cs at 4.43 to 4.86 Å", "Cs3": "6 Tl (2 at 3.87, 2 at 4.08 and 2 at 4.26 Å) and 8 Cs at 4.22 to 4.99 Å", "Tl1": "4 Tl (2 at 3.06 and 2 at 3.11 Å) and 5 Cs (1 at 3.77, 2 at 4.26 and 2 at 4.47 Å) [1 more Tl at 3.71 Å]", "Tl2": "4 Tl (1 at 3.06, 1 at 3.11 and 2 at 3.48 Å) and 6 Cs at 3.87 to 4.34 Å"}, "lowest_mixture_of_other_formulas": [{"formula": "Cs8Tl11", "space_group": "R-3c", "share_of_atoms": 0.864, "formation_energy_eV_per_atom": -0.219, "structure_is_by_analogy": true}, {"formula": "Cs", "share_of_atoms": 0.136}], "energy_above_that_mixture_meV_per_atom": -18}, "structure": {"origin_choice": 2, "cell": {"a": 9.43, "b": 15.169, "c": 32.697}, "sites": [["Cs", "16f", 0.125, 0.2538, 0.125], ["Cs", "16g", 0.125, 0.125, 0.2749], ["Cs", "16g", 0.125, 0.125, 0.466], ["Tl", "16f", 0.125, 0.5027, 0.125], ["Tl", "32h", 0.0596, 0.3719, 0.9283]], "relaxed_in": "r²SCAN", "before_relaxation": {"source": "a calculated one from the Open Quantum Materials Database", "space_group": "Fddd", "origin_choice": 2, "cell": {"a": 9.306, "b": 15.182, "c": 32.419}, "sites": [["Cs", "16f", 0.125, 0.2543, 0.125], ["Cs", "16g", 0.125, 0.125, 0.2737], ["Cs", "16g", 0.125, 0.125, 0.4659], ["Tl", "16f", 0.125, 0.5011, 0.125], ["Tl", "32h", 0.0641, 0.3721, 0.9296]]}}, "notes_on_the_results": {"notes": ["With a gap as narrow as this crystal's, r²SCAN can put the wrong valley lowest, as it does in Ge.", "Another structure of this formula, one built by analogy with a form of KTl, in space group Cmce, lies 6 meV per atom above the crystal.", "No moments survive from a start with parallel spins.", "The band gap is indirect, from Γ to the zone-boundary point k = (0, 1, 1). The least direct gap lies at Γ. Here k is in the reciprocal axes of the conventional cell.", "Spin–orbit coupling changes the gap by at most a third, and on average narrows the direct gaps by under a third of the least one, so the bands are taken not to be inverted by it. Its band edges weren't searched for again with spin–orbit coupling, so its gap with that may be too wide.", "In r²SCAN, a gap as narrow as this crystal's is often half the real one, or less."]}, "run_times": {"relaxation_and_ground_state": ["The learned potential PET-MAD, first guess at the structure, which DFT may not use (24 atoms): 17 s on 4 vCPUs (AMD EPYC).", "Our DFT code, r²SCAN single point (24 atoms, 15 k-points, spin-polarised): 12 s on 16 vCPUs (AMD EPYC).", "Our DFT code, r²SCAN single point (24 atoms, 15 k-points): 22 s on 4 vCPUs (AMD EPYC).", "Our DFT code, r²SCAN relaxation, 2 runs (24 atoms): 15 s (48 k-points, 2 steps) and 22 s (15 k-points, 6 steps) on 16 vCPUs (AMD EPYC).", "Our DFT code, r²SCAN single point with band energies, 2 runs (24 atoms, 20 k-points): 16 s (bands at 8 k-points) and 24 s (bands at 27 k-points) on 16 vCPUs (AMD EPYC).", "Our DFT code, r²SCAN+SOC single point with band energies (24 atoms, 15 k-points, bands at 8 k-points): 37 s on 16 vCPUs (AMD EPYC).", "Together these used 36 vCPU-minutes."]}}